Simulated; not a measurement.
{"material": "amorphous Si₆₈P₂₆Y₆ oxide", "family": "silicate glasses and oxynitrides", "design": {"base": "Si", "second": "P", "second_percent": 26, "third": "Y", "third_percent": 6, "fourth": null, "fourth_percent": 0, "nitrogen": 0}, "nominal_atomic_percent": {"O": 67.74, "P": 8.39, "Si": 21.94, "Y": 1.94}, "method": "One cell of this glass, which learned potentials quenched from the melt and DFT then relaxed. One cell's values scatter about the glass's. Springs kept the hot anions from pairing. So fast a quench leaves more disorder than a real glass has, and the composition may really crystallise or unmix. VASP then calculated the cells in r²SCAN+rVV10 at one k-point, without spin. A cell counts as relaxed if no force is over 0.15 eV/Å. A learned potential proposes how the ions follow a strain or a field, and directions in which it slides are pinned. That can leave one cell's modulus a fifth too high. The moduli are Voigt's averages, an upper bound. Neighbours are counted within 1.32 times the cation's usual distance to its three nearest anions, and their means are over the cations. The mean bond length averages each kind of bond's median. The formation energy is from the elements' crystals and molecules, whose runs had their own cutoff and k-meshes, with no correction. The electrons' responses are plain r²SCAN's. The spectrum is of independent electrons on a finer mesh, with the empty bands raised by HSE06's shift. Tauc's line is fitted where α is 30,000 to 200,000 per cm, and no gap is given where it ends well below the cells' lowest transitions. The index is at 633 nm, from ε∞ in a finite field, with that spectrum's dispersion.", "check_against_measurements": {"summary": "Against measurements on dense films and bulk glasses of oxides and oxynitrides, this method's mean error, and its root-mean-square error in a change, were: density 1% low and 5% (45 cases); Young's modulus 18% low and 21% (29 cases); index 1% high and 3% (34 cases); dielectric constant κ 3% low and 37% (76 cases); Tauc gap 13% low and 23% (31 cases, and 1 with no value). Over amorphous materials of all sorts, they were 1% high and 2% for 50 bond lengths, and 1% high and 13% for 53 coordination numbers. No formation energy or thermal conductivity was compared.", "properties": {"density": {"bar": "met", "least_change_taken_as_resolved": "12%"}, "Young's modulus": {"bar": "missed, with an error in a change of 21% (23% among films), against a bar of 11% and 64% for predicting no change", "least_change_taken_as_resolved": "26%"}, "refractive index": {"bar": "missed, with an error in a change of 4.1% among films, against a bar of 3.5% and 19% for predicting no change", "least_change_taken_as_resolved": "7%"}, "dielectric constant κ": {"bar": "missed, with an error in a change of 37% (45% among films), against a bar of 15% and 90% for predicting no change", "least_change_taken_as_resolved": "57%"}, "Tauc gap": {"bar": "missed, with an error in a change of 23%, against a bar of 9% and 39% for predicting no change", "least_change_taken_as_resolved": "26%"}, "mean bond length": {"bar": "missed, with an error in a change of 2.7% among films, against a bar of 2% and 22% for predicting no change", "least_change_taken_as_resolved": "4%"}, "mean coordination number": {"bar": "missed, with an error in a change of 13% (15% among films), against a bar of 10% and 69% for predicting no change", "least_change_taken_as_resolved": "17%"}}}, "atoms_in_the_cell": {"O": 67, "P": 8, "Si": 22, "Y": 2}, "density_g_per_cm3": 2.464, "youngs_modulus_gpa": 75.431, "mean_coordination": 4.188, "mean_bond_length_angstrom": 1.656, "formation_energy_ev_per_atom": -2.847, "static_dielectric_constant": 4.638, "refractive_index": 1.503, "tauc_gap_ev": 7.122, "bulk_modulus_gpa": 46.732, "shear_modulus_gpa": 30.638, "electronic_dielectric_constant": 2.234, "hse06_gap_between_levels_at_gamma_ev": 6.809, "failures": [], "structure_from_the_learned_potential": {"cubic_cell_side_angstrom": 11.25, "positions_angstrom": {"O": [[5.086, 6.273, 3.633], [6.901, 6.24, 1.294], [10.353, 4.081, 2.435], [2.733, 5.741, 2.635], [10.952, 4.39, 9.531], [0.02, 1.588, 0.688], [5.907, 3.992, 8.714], [5.776, 8.134, 10.377], [5.1, 5.649, 10.752], [4.966, 11.008, 5.088], [10.679, 8.979, 1.798], [9.248, 6.828, 1.854], [1.72, 1.66, 7.272], [8.629, 5.697, 10.867], [3.232, 9.292, 4.125], [2.62, 1.416, 0.967], [9.555, 4.73, 6.317], [7.973, 4.918, 4.355], [5.817, 8.782, 3.915], [5.547, 6.459, 8.265], [8.688, 1.842, 0.502], [7.443, 5.327, 7.204], [4.871, 4.495, 1.805], [1.29, 2.835, 2.645], [8.431, 3.022, 8.601], [7.345, 9.944, 9.47], [9.37, 7.352, 8.523], [2.674, 0.962, 9.647], [4.375, 7.628, 5.751], [0.512, 3.762, 6.701], [2.015, 10.226, 0.012], [10.282, 1.655, 9.547], [1.574, 3.662, 0.082], [5.168, 4.799, 6.403], [6.181, 3.184, 4.696], [2.075, 3.636, 8.699], [6.255, 11.132, 7.339], [6.87, 3.715, 0.445], [6.93, 6.882, 5.395], [8.596, 2.672, 5.221], [6.289, 1.332, 1.442], [3.515, 7.499, 9.507], [1.824, 5.877, 10.023], [9.261, 7.125, 5.904], [10.127, 1.995, 7.059], [10.948, 2.729, 4.563], [0.267, 6.829, 2.777], [4.846, 2.006, 6.352], [11.191, 7.145, 0.264], [8.603, 0.493, 8.187], [3.671, 11.168, 7.417], [9.883, 10.796, 10.953], [2.206, 8.947, 6.534], [7.8, 2.941, 2.825], [1.204, 8.085, 8.911], [4.76, 10.745, 2.504], [1.915, 7.094, 4.76], [2.997, 3.61, 6.378], [4.521, 11.238, 11.199], [1.196, 10.556, 8.283], [2.347, 6.284, 7.549], [8.256, 9.354, 7.082], [6.653, 10.058, 0.775], [0.866, 4.768, 4.155], [3.911, 3.924, 4.195], [10.82, 8.944, 6.972], [8.167, 8.121, 0.079]], "P": [[0.134, 3.619, 3.367], [2.23, 6.846, 8.892], [9.305, 1.85, 8.355], [5.969, 5.036, 7.7], [7.621, 3.399, 4.303], [8.246, 6.678, 0.654], [10.718, 7.489, 1.653], [1.82, 3.222, 7.22]], "Si": [[4.592, 3.444, 5.613], [1.024, 9.11, 7.573], [2.925, 0.266, 11.107], [1.489, 6.135, 3.572], [5.61, 7.363, 4.7], [4.704, 9.963, 3.899], [2.356, 0.456, 8.168], [2.932, 8.207, 5.309], [10.171, 3.254, 5.958], [5.556, 11.178, 1.179], [4.952, 0.418, 6.548], [1.353, 2.396, 1.063], [6.977, 9.121, 10.774], [8.224, 5.856, 5.744], [1.209, 4.342, 9.921], [9.981, 1.114, 11.101], [7.579, 10.501, 7.977], [5.927, 4.985, 0.716], [9.388, 8.158, 7.15], [4.149, 5.085, 3.114], [7.432, 2.451, 1.293], [5.01, 6.896, 9.74]], "Y": [[9.189, 5.181, 8.796], [0.159, 9.34, 10.898]]}}, "structure_relaxed_by_dft": {"cubic_cell_side_angstrom": 11.255, "positions_angstrom": {"O": [[5.072, 6.269, 3.663], [6.912, 6.241, 1.3], [10.351, 4.07, 2.443], [2.726, 5.729, 2.635], [10.952, 4.385, 9.529], [0.031, 1.592, 0.672], [5.9, 3.992, 8.715], [5.789, 8.148, 10.363], [5.119, 5.661, 10.749], [4.96, 11.009, 5.094], [10.678, 8.972, 1.81], [9.262, 6.817, 1.841], [1.711, 1.671, 7.29], [8.623, 5.702, 10.865], [3.229, 9.292, 4.129], [2.629, 1.424, 0.975], [9.564, 4.739, 6.319], [7.983, 4.929, 4.348], [5.815, 8.778, 3.93], [5.571, 6.458, 8.264], [8.702, 1.851, 0.506], [7.443, 5.299, 7.196], [4.88, 4.508, 1.811], [1.284, 2.841, 2.643], [8.425, 3.005, 8.583], [7.378, 9.953, 9.474], [9.317, 7.323, 8.5], [2.668, 0.977, 9.66], [4.372, 7.642, 5.776], [0.515, 3.766, 6.702], [2.031, 10.235, 0.016], [10.278, 1.651, 9.54], [1.577, 3.669, 0.079], [5.158, 4.806, 6.415], [6.196, 3.203, 4.711], [2.076, 3.656, 8.696], [6.251, 11.136, 7.351], [6.877, 3.717, 0.443], [6.923, 6.875, 5.425], [8.604, 2.686, 5.21], [6.303, 1.332, 1.45], [3.521, 7.492, 9.496], [1.822, 5.885, 10.021], [9.265, 7.139, 5.877], [10.134, 2.002, 7.059], [10.958, 2.733, 4.565], [0.271, 6.826, 2.766], [4.857, 2.008, 6.356], [11.208, 7.154, 0.264], [8.614, 0.49, 8.165], [3.665, 11.182, 7.425], [9.896, 10.8, 10.954], [2.188, 8.949, 6.537], [7.793, 2.955, 2.828], [1.215, 8.092, 8.924], [4.769, 10.736, 2.501], [1.92, 7.087, 4.764], [2.994, 3.6, 6.383], [4.535, 11.254, 11.202], [1.195, 10.567, 8.29], [2.335, 6.288, 7.551], [8.245, 9.355, 7.07], [6.667, 10.064, 0.773], [0.855, 4.77, 4.157], [3.915, 3.911, 4.196], [10.807, 8.944, 7.013], [8.172, 8.116, 0.082]], "P": [[0.133, 3.62, 3.369], [2.232, 6.848, 8.892], [9.309, 1.841, 8.347], [5.974, 5.032, 7.701], [7.626, 3.414, 4.301], [8.251, 6.678, 0.653], [10.727, 7.487, 1.65], [1.818, 3.228, 7.226]], "Si": [[4.594, 3.447, 5.621], [1.016, 9.117, 7.586], [2.94, 0.277, 11.117], [1.485, 6.135, 3.574], [5.608, 7.364, 4.723], [4.703, 9.964, 3.901], [2.353, 0.465, 8.181], [2.928, 8.211, 5.318], [10.182, 3.261, 5.959], [5.567, 11.183, 1.181], [4.951, 0.417, 6.553], [1.359, 2.401, 1.06], [6.992, 9.13, 10.776], [8.233, 5.858, 5.746], [1.205, 4.351, 9.924], [9.988, 1.118, 11.102], [7.583, 10.505, 7.975], [5.932, 4.987, 0.714], [9.371, 8.155, 7.141], [4.147, 5.082, 3.122], [7.441, 2.454, 1.295], [5.023, 6.906, 9.733]], "Y": [[9.177, 5.162, 8.807], [0.176, 9.358, 10.926]]}}, "run_times": ["melt and quench on the learned potential PET-MAD-S 1.6 (with VASP's single points, to correct its pressure), 6 runs (96 to 100 atoms): 3,367 to 5,491 s each on 4 vCPUs (Intel Xeon).", "r²SCAN+rVV10 relaxation in VASP, 6 runs (96 to 100 atoms): 203 to 877 s each on 16 vCPUs (AMD EPYC, Intel Xeon).", "r²SCAN response to a field in VASP, 4 runs (96 to 100 atoms): 947 to 1,595 s each on 16 vCPUs (AMD EPYC, Intel Xeon).", "r²SCAN response to a field in VASP (again, by damped steps, as the Born charges had missed their sum rule), 4 runs (96 to 100 atoms): 988 to 3,371 s each on 16 vCPUs (AMD EPYC, Intel Xeon).", "r²SCAN+rVV10 force constants in VASP, 4 runs (96 to 100 atoms): 430 to 1,077 s each on 16 vCPUs (AMD EPYC, Intel Xeon).", "r²SCAN+rVV10 elastic constants in VASP, 6 runs (96 to 100 atoms): 886 to 1,231 s each on 16 vCPUs (AMD EPYC, Intel Xeon).", "HSE06 levels in VASP, 4 runs (96 to 100 atoms): 172 to 301 s each on 16 vCPUs (AMD EPYC).", "r²SCAN optical spectrum in VASP, 4 runs (96 to 100 atoms): 576 to 932 s each on 16 vCPUs (AMD EPYC)."]}